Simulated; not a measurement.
{"formula": "CoNi2", "space_group": "I4_1/amd", "property": "plasma frequency and Fermi velocity", "method": {"name": "r²SCAN", "program": "The DFT code and BoltzTraP2 26.3.1", "known_error": "In our tests on 28 metals, its plasma frequencies missed the measured ones by 13% in the median and were mostly too high, most of all in the magnets Fe and FeSn, at 1.7 and 2.6 times the measured."}, "notes": ["BoltzTraP2 interpolated the bands from 2640 irreducible k-points. The sums over the Fermi surface are at 300 K, without spin–orbit coupling. The plasma frequency is Drude's, unscreened. All electrons are taken to have one mean free path λ, which isn't calculated. Correlations that make electrons heavier are left out.", "These are the figures of the magnetic order that is given, and can change much with that order.", "The remaining notes are on the crystal's structure and ground state.", "r²SCAN puts the magnetic metals Cr, Fe and Co too low in energy beside many of their compounds, so one that has been made can seem unstable, most of all where that element is among its competing phases.", "r²SCAN can give a metal moments that are too large, or that the real one lacks, and can choose the wrong order."], "values": {"plasma_frequency_eV": 6.41, "rms_fermi_velocity_1e5_m_per_s": 4.68, "resistivity_times_mean_free_path_1e-16_ohm_m2": 7.96, "lowest_plasma_frequency_eV": 6.36, "highest_plasma_frequency_eV": 6.44, "resistivity_times_mean_free_path_along_best_axis_1e-16_ohm_m2": 7.37, "resistivity_times_mean_free_path_along_worst_axis_1e-16_ohm_m2": 9.49, "spin_polarisation_of_current_percent": 65}, "structure": {"origin_choice": 2, "cell": {"a": 3.524, "c": 20.503}, "sites": [["Co", "8e", 0, 0.25, 0.29], ["Ni", "8e", 0, 0.25, 0.1246], ["Ni", "8e", 0, 0.25, 0.7914]], "relaxed_in": "r²SCAN", "starting_structure": "a calculated one from the Alexandria database"}, "ground_state": {"method": "r²SCAN", "program": "dft", "energy_above_hull_meV_per_atom": 13, "magnetic_order": "ferromagnetic"}, "notes_on_the_results": {"notes": ["The plasma frequency is 6.44 eV in the ab plane and 6.36 along c, with a root mean square of 6.41.", "The resistivity times λ is 7.37 × 10⁻¹⁶ Ω m² in the ab plane and 9.49 along c, with a harmonic mean of 7.96.", "The mean plasma frequency is 5.82 eV for the majority spin and 2.69 eV for the minority spin, which add in squares. In these sums the two spins have 0.14 and 0.63 states per eV and atom, with root-mean-square velocities of 10.1 and 2.17 × 10⁵ m/s. With one relaxation time, the current's spin polarisation is 65%, in favour of the majority spin.", "The remaining notes are on the crystal's structure and ground state.", "Another structure of this formula, one from Alexandria in space group Immm, lies 8 meV per atom below the crystal."]}, "run_times": {"this_property": ["r²SCAN single point with band energies, 25 runs (12 atoms, 675 k-points, spin-polarised): from 22 s (bands at 160 k-points) to 80 s (bands at 228 k-points) on 16 vCPUs, summing to 13 min.", "BoltzTraP2, band interpolation and Boltzmann transport, 5 runs (12 atoms): from 49 s (31 bands, 456 irreducible k-points) to 1.9 min (31 bands, 2,640 irreducible k-points) on 4 vCPUs (AMD EPYC), summing to 5.8 min.", "Together these used 4.0 vCPU-hours."]}}